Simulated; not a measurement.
{"formula": "HfPdCuSi2", "space_group": "I-4m2", "property": "orbital make-up of the electronic states", "method": {"name": "r²SCAN, with Löwdin's projections of the states", "program": "our DFT code", "known_error": "In our tests on 61 crystals, our DFT code and VASP agreed within 0.05 eV on a centre and 1 point on a share nine times in ten, but another choice of orbitals often changes a share by 10 to 60% of itself, and typically moves a centre by 0.1 eV, or by 0.3 for an early metal's d and 0.7 for a metal's p."}, "notes": ["Our DFT code projects the states on free atoms' orbitals, made orthogonal by Löwdin's method, and our own script averages over energy, so counts and shares are approximate.", "A shell's centre is the mean energy of the middle 80% of its filled states, over all its element's atoms, and its marks are the means around their 10% and 90% points. Its count includes its share of the bonds, so a formally empty shell has one too.", "Energies are from the Fermi level, and states are counted down to −12 eV, or −17 for Hf 5d and Si 3p. A shell may have gaps between its marks, so its centre is a mean and needn't be a level. Weight in a distant band can pull a mark far out, and the centre too.", "Densities of states are of both spins, and are converged to about 5%, except beside narrow peaks and in dips. Those at the Fermi level are averaged over about 0.1 eV, so beside a steep edge they take in its tail.", "The rest of the states lies in shells that aren't named, such as most elements' outer s, or in no orbital, as between the atoms. Most metals' empty p shells aren't projected on, so their neighbours' counts and shares take in part of that weight.", "These states are calculated without spin–orbit coupling, which would split Hf 5d."], "values": {"filled_shells": {"Hf 5d": {"electrons_per_atom": 3.2, "centre_eV": -2.89, "lower_mark_eV": -7.9, "upper_mark_eV": -0.6}, "Pd 4d": {"electrons_per_atom": 9.3, "centre_eV": -4.67, "lower_mark_eV": -6.7, "upper_mark_eV": -2.3}, "Cu 3d": {"electrons_per_atom": 9.7, "centre_eV": -3.89, "lower_mark_eV": -5.3, "upper_mark_eV": -2.5}, "Si 3p": {"electrons_per_atom": 3.1, "centre_eV": -4.5, "lower_mark_eV": -7.9, "upper_mark_eV": -1.3}}, "states_at_the_fermi_level_per_eV_per_atom": 0.26, "mean_states_per_eV_per_atom_in_ranges_from_the_fermi_level": {"−1.5 to 0 eV": 0.4, "−0.3 to 0 eV": 0.23, "0 to 0.3 eV": 0.29, "0 to 1.5 eV": 0.26}, "shares_at_the_fermi_level_percent": {"Hf 5d": 50, "Si 3p": 22, "Pd 4d": 11, "Cu 3d": 5, "the rest": 11}, "states_at_the_fermi_level_per_eV_per_atom_of_its_element": {"Hf 5d": 0.65, "Pd 4d": 0.14, "Cu 3d": 0.069, "Si 3p": 0.14}}, "structure": {"cell": {"a": 3.778, "c": 10.363}, "sites": [["Hf", "2a", 0, 0, 0], ["Pd", "2c", 0, 0.5, 0.25], ["Cu", "2d", 0, 0.5, 0.75], ["Si", "4e", 0, 0, 0.3906]], "relaxed_in": "r²SCAN", "starting_structure": "a calculated one, made by putting other elements into a structure from the Materials Project or the Crystallography Open Database and relaxing it with the learned potential PET-OMat"}, "ground_state": {"method": "r²SCAN", "program": "our DFT code", "energy_above_hull_meV_per_atom": 10, "magnetic_order": "none"}, "notes_on_the_results": {"notes": ["Within 1.5 eV of the Fermi level the density of states, per eV and atom and averaged over about 0.1 eV, is highest (0.63) at −1.25 eV. Within 1.5 eV of the Fermi level it is lowest (0.17) at +0.85 eV."]}, "run_times": {"this_property": ["Our DFT code, r²SCAN single point with density of states (5 atoms, 10×10×10 k-mesh, 19×19×19 k-mesh for the density of states): 66 s on 4 vCPUs (AMD EPYC)."]}}